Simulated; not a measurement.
{"formula": "Pd5AgS", "space_group": "P4/mmm", "property": "Bader charges", "method": {"name": "r²SCAN, with Bader's analysis of the density", "program": "our DFT code", "known_error": "In our tests on over 100 crystals, our DFT code's and VASP's mean charges of an element differed by 0.01 e in the median, and by about 0.3 e at most, in perchlorates, where our DFT code's match a calculation with all the electrons."}, "notes": ["Sites are numbered by element in the order of the structure's list, and are given only where an element's atoms differ by 0.05 e or more.", "A Bader charge is not an oxidation state: in a salt it's usually smaller, and in an alloy it also counts how the atoms share the space.", "Our own script averages the atoms' charges, and gives any maximum of the density on a bond between two like atoms of a non-metal or metalloid to those atoms.", "Electrons between the atoms, as in an electride, count as an atom's unless the density has a maximum there."], "values": {"mean_charges_e": {"Pd": 0.04, "Ag": 0.14, "S": -0.32}, "charges_of_unlike_sites_e": {"Pd1": -0.12, "Pd2": 0.08}, "mean_basin_volumes_Å3": {"Pd": 15.9, "Ag": 15.3, "S": 13.4}}, "structure": {"cell": {"a": 3.948, "c": 6.955}, "sites": [["Pd", "1a", 0, 0, 0], ["Pd", "4i", 0, 0.5, 0.2942], ["Ag", "1c", 0.5, 0.5, 0], ["S", "1b", 0, 0, 0.5]], "relaxed_in": "r²SCAN", "starting_structure": "a calculated one from the Alexandria database"}, "ground_state": {"method": "r²SCAN", "program": "our DFT code", "energy_above_hull_meV_per_atom": 35, "magnetic_order": "none"}, "run_times": {"this_property": ["Our DFT code, r²SCAN single point with Bader charges (7 atoms, 810 k-points): 15 s on 4 vCPUs (AMD EPYC)."]}}